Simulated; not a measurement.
{"property": "formation energy and charge levels of a defect in a 2D semiconductor or insulator", "host": "monolayer MoS₂ (2H) under 2% biaxial tension", "formula": "MoS2", "defect": "an adatom of Sb", "symbol": "Sb_ad", "series": ["Adatoms on monolayer MoS₂ under 2% biaxial tension, with what is put in changing", "Sb_ad in monolayer MoS₂, with the biaxial strain changing"], "method": "Plane-wave PAW DFT in our DFT code, on a free-standing monolayer that repeats only in its plane, with no symmetry and no vibrations. r²SCAN+rVV10 made 91 rough relaxations in a cell of 48 sites at one k-point, from different sites, remade bonds, random moves and net spins, and from the lowest neutral shapes among 120 relaxations in a learned potential. The search had no starts from the learned potential PET-MAD. In 3,051 other cases its starts gave a neutral form over 0.1 eV (4% of a typical gap) below the other first starts' in 1.0%, and such a form of another defect in 2.4%. That test covered only neutral states. r²SCAN+rVV10 relaxed the lowest few at each charge in the main cell of 108 sites at Γ, and HSE06, which has no dispersion here, relaxed the lowest few of those, and each charge's shape at the next. r²SCAN+rVV10 also tried HSE06's lowest. rev-vdW-DF2 relaxed only r²SCAN+rVV10's lowest, or failing that HSE06's. Each of these three functionals has its own lattice, which is strained and held. Forces were brought under 0.025 eV/Å. The charges from −2 to +2 were tried. The screened hybrid is a single point on HSE06's structure. It is r²SCAN with a share of exact exchange that follows the sheet's calculated screening, from 6% at short range to 100% at long range. Spin–orbit coupling is only in the values that name it, which are single points with any moment along the normal. Each listed charge's lowest state in the main cell was tested by our DFT code's search for lower electronic states. A charged cell is corrected to a lone defect by our own form of the dielectric-slab correction (after Komsa and others, Phys. Rev. X 4, 031044), with r²SCAN+rVV10's static polarisabilities and the far atoms' potentials.", "lab_check_and_known_error": "This kind missed its lab check for levels, sites and ionisation energies, and passed it for the type of doping. The levels were measured by tunnelling in Mo and W dichalcogenides on substrates, while these sheets are free, and are themselves uncertain by 0.1 to 0.35 eV. With spin–orbit shifts added, HSE06's one-electron levels missed 21 measured depths by 0.30 eV on average (14% of the gap, against a mark of 10%), mostly by being shallower, and ordered 87% of clearly different pairs rightly. Its charge transition levels missed 12 by 0.29 eV (15%), the screened hybrid's by 0.27 (14%), and both ordered only 55% rightly. HSE06 had the measured type of doping in 24 of 26 cases, and the site, shape or spin in 10 of 14, some of them measured on thicker crystals, and two hosts' ionisation energies missed by 3% on average. Before doubtful measurements were set aside those were 25 of 29, 10 of 15 and, for three hosts, 6%. No formation energy was checked against a measurement. In r²SCAN+rVV10, and mostly in Mo and W dichalcogenides, a cell about twice as large moved formation energies and levels by 0.02 eV on average (under 1% of the mean energy or gap), though a shallow carrier's can move by 0.2. In that functional VASP repeated 49 formation energies to 0.02 eV on average (0.7% of their mean size), and 99 levels to under 0.01 eV (0.3% of the gap). In 59 cases from across this kind, a search with three times the starts found an HSE06 state that was over 0.1 eV lower (4% of a typical gap) at 10 of 195 charges, by up to 0.85 eV, though at none in a Mo or W dichalcogenide.", "definitions": "A defect counts as named while its guests stay near their sites and no other atom leaves its own by most of a bond. Other defects of the same atoms, such as swaps, weren't searched in full. Charge transition levels are thermodynamic, between the lowest shapes and spins found at each charge, and include the weakly screened energy of charging a sheet in vacuum. Of the band gaps, only the screened hybrid's and G₀W₀'s have that energy too, so a level just beyond another method's edge (a negative depth) can be inside a free sheet's gap. The screened hybrid's depths can be a few tenths of an eV too large, as its gap is mostly wider than G₀W₀'s and lacks spin–orbit coupling. A substrate or a dielectric would narrow the gap, and make donors and acceptors shallower. A carrier spreads over the cell if its mean weight on the outer half of the atoms is over 60% of that on all. A charge that is only such a carrier isn't counted, and a method that doesn't hold a charge has no value for its levels. A defect that is positive at mid-gap acts as a donor, and one that is negative as an acceptor, while a neutral one may still be a deep trap. There two charges are given where a level lies within 0.1 eV, and a neutral defect's spread carrier counts as given up. The screening length is 2π times the in-plane polarisability. One-electron levels are Kohn–Sham eigenvalues above that method's valence band, aligned by the far atoms with no charge correction. They're among the ten bands on either side of the last filled one, less those that spread over the cell. Without spin or spin–orbit coupling each holds two electrons. HSE06's solid reservoirs have r²SCAN+rVV10's cells, which are scaled to its own minimum unless they hold layers, chains or molecules. In a limit that is rich in one of the host's elements, the monolayer sets the other's, and no further compound is considered. A method in which the monolayer is unstable against its elements has no such limits. Heights count from the bent sheet, and nearest atoms are in Å from the defect's middle, with z along the normal. Moments are Hirshfeld's. A small v is a vacancy.", "notes": ["Sb_ad(0) is counted, in r²SCAN+rVV10 and the runs that start from it, with a net spin of 1 μB and another shape. There: One Sb lies 2.38 Å beyond the sheet's outer plane of atoms, in line with a site of S along the normal, with 1 S at 2.39 Å.", "Sb_ad(-1) has opposed moments in HSE06, which favours them, so it may be a broken-symmetry stand-in for the true spin state. Its largest moment is 0.8 μB there, and 0.0 in r²SCAN+rVV10, where a search found a state only 6 meV lower, probably with moments.", "At the charge +2, HSE06 didn't hold a further hole at the defect.", "At the charge -2, r²SCAN+rVV10 didn't hold a further electron at the defect."], "host_values": {"lattice_constants_Å": {"HSE06": [3.213], "r²SCAN+rVV10": [3.236], "rev-vdW-DF2": [3.233]}, "bonds_in_HSE06_Å": {"Mo–S": [2.4]}, "band_gap_eV": {"HSE06": 1.75, "screened hybrid": 2.24, "r²SCAN+rVV10": 1.29, "rev-vdW-DF2": 1.31, "r²SCAN+rVV10 with spin–orbit coupling": 1.29}, "valence_band_from_the_vacuum_eV": {"HSE06": -6.28, "screened hybrid": -6.51, "r²SCAN+rVV10": -6.02, "rev-vdW-DF2": -6.06, "r²SCAN+rVV10 with spin–orbit coupling": -6.01}, "static_screening_length_in_r²SCAN+rVV10_Å": 43.9, "formation_energy_eV_per_formula_unit": {"HSE06": -2.88, "r²SCAN+rVV10": -2.74, "rev-vdW-DF2": -2.64}}, "formation_energy_when_neutral_eV": {"caution": "Some of these results are doubtful; see the notes after them.", "from solid Sb (R-3m)": {"HSE06": 2.46, "r²SCAN+rVV10": 2.49, "rev-vdW-DF2": 2.41}, "notes_on_the_results": {"caution": ["At the charge 0, r²SCAN+rVV10 has another shape or spin than HSE06, and rev-vdW-DF2 starts from that."]}}, "energy_released_as_the_free_neutral_atom_joins_the_sheet_eV": {"HSE06": 0.04, "r²SCAN+rVV10": 0.3, "rev-vdW-DF2": 0.52}, "charge_with_the_Fermi_level_at_mid_gap": {"HSE06": "+1 or 0", "screened hybrid": "+1 or 0", "r²SCAN+rVV10": "+1 or 0", "rev-vdW-DF2": "0"}, "charges_stable_within_the_gap": {"HSE06": [1, 0], "screened hybrid": [1, 0]}, "charge_transition_levels": [{"transition": "(+1/0)", "caution": "Some of these results are doubtful; see the notes after them.", "from_the_vacuum_eV": {"HSE06": -5.49, "screened hybrid": -5.48, "r²SCAN+rVV10": -5.47, "rev-vdW-DF2": -5.65, "r²SCAN+rVV10 with spin–orbit coupling": -5.52}, "above_the_valence_band_eV": {"HSE06": 0.78, "screened hybrid": 1.03, "r²SCAN+rVV10": 0.55, "rev-vdW-DF2": 0.41, "r²SCAN+rVV10 with spin–orbit coupling": 0.49}, "below_the_conduction_band_eV": {"HSE06": 0.97, "screened hybrid": 1.21, "r²SCAN+rVV10": 0.75, "rev-vdW-DF2": 0.9, "r²SCAN+rVV10 with spin–orbit coupling": 0.8}, "notes_on_the_results": {"caution": ["At the charge 0, r²SCAN+rVV10 has another shape or spin than HSE06, and rev-vdW-DF2 starts from that."]}}, {"transition": "(0/-1)", "caution": "Some of these results are doubtful; see the notes after them.", "from_the_vacuum_eV": {"HSE06": -4.06, "screened hybrid": -4.15, "r²SCAN+rVV10": -4.26, "rev-vdW-DF2": -4.47, "r²SCAN+rVV10 with spin–orbit coupling": -4.27}, "above_the_valence_band_eV": {"HSE06": 2.22, "screened hybrid": 2.36, "r²SCAN+rVV10": 1.75, "rev-vdW-DF2": 1.59, "r²SCAN+rVV10 with spin–orbit coupling": 1.74}, "below_the_conduction_band_eV": {"HSE06": -0.47, "screened hybrid": -0.12, "r²SCAN+rVV10": -0.46, "rev-vdW-DF2": -0.28, "r²SCAN+rVV10 with spin–orbit coupling": -0.45}, "notes_on_the_results": {"caution": ["At the charge 0, r²SCAN+rVV10 has another shape or spin than HSE06, and rev-vdW-DF2 starts from that. At the charge -1 the carrier is lower when spread over the cell in HSE06 and r²SCAN+rVV10, where a higher state that holds it is counted."]}}], "agreement_of_the_methods": "HSE06, r²SCAN+rVV10 and rev-vdW-DF2 agree on the sign of the formation energy from the elements, and span 0.08 eV, or 3% of the largest. HSE06, screened hybrid, r²SCAN+rVV10 and rev-vdW-DF2 agree on its charge at mid-gap, though a level lies close to there. From the vacuum, the 4 functionals' (+1/0) levels span 0.18 eV, or 10% of HSE06's gap. From the vacuum, the 4 functionals' (0/-1) levels span 0.41 eV, or 23% of HSE06's gap.", "states": [{"charge": 1, "method": "HSE06", "net_spin_μB": 2, "structure": "One Sb lies 2.43 Å beyond the sheet's outer plane of atoms, in line with a site of S along the normal, with 1 S at 2.48 Å.", "largest_moments_μB": ["Sb 1.74"], "Bader_charges_e": ["Sb +0.66"], "one_electron_levels_in_the_gap_eV": {"HSE06": ["1.39 (×2): down, empty, 65% on Sb, 18% on S, 16% on Mo"], "r²SCAN+rVV10 with spin–orbit coupling": ["0.73: empty", "1.05: empty"]}, "charge_correction_eV": 0.91, "nearest_atoms": ["Sb 0.00 0.00 3.97", "S 0.00 0.00 1.50", "S -1.62 2.80 1.54", "S 1.62 2.80 1.54", "S -3.24 0.00 1.54", "S 1.62 -2.80 1.54", "S 3.24 0.00 1.54", "S -1.62 -2.80 1.54"]}, {"charge": 0, "method": "HSE06", "net_spin_μB": 3, "structure": "One Sb lies 3.44 Å beyond the sheet's outer plane of atoms, in a hollow, with 3 S at 3.91 Å. No covalent bond's length joins the Sb to the sheet.", "largest_moments_μB": ["Sb 2.82"], "Bader_charges_e": ["Sb +0.05"], "one_electron_levels_in_the_gap_eV": {"HSE06": ["0.12 (×2): up, filled, 94% on Sb", "0.33: up, filled, 72% on Sb, 15% on S, 12% on Mo"], "r²SCAN+rVV10 with spin–orbit coupling": ["0.12: filled", "0.75: filled", "0.96: filled"]}, "nearest_atoms": ["Sb 0.00 0.00 4.97", "S 1.61 0.93 1.53", "S 0.00 -1.86 1.53", "S -1.61 0.93 1.53", "S 0.00 3.71 1.53", "S 3.21 -1.86 1.53", "S -3.22 -1.86 1.53"], "next_states_found": [{"higher_by_eV": {"HSE06": 0.12}, "net_spin_μB": 1, "structure": "One Sb lies 2.39 Å beyond the sheet's outer plane of atoms, in line with a site of S along the normal, with 1 S at 2.40 Å."}]}, {"charge": -1, "method": "HSE06", "net_spin_μB": 0, "structure": "One Sb lies 2.36 Å beyond the sheet's outer plane of atoms, in line with a site of S along the normal, with 1 S at 2.34 Å.", "largest_moments_μB": ["Sb -0.85", "Mo 0.30", "Mo 0.29", "Mo 0.29", "Mo -0.08", "Mo -0.08", "Mo -0.07"], "Bader_charges_e": ["Sb +0.18"], "one_electron_levels_in_the_gap_eV": {"HSE06": ["1.43 (×2): up, filled, 43% on Mo, 34% on Sb, 24% on S", "0.83 (×2): down, filled, 72% on Sb, 15% on S, 12% on Mo"], "r²SCAN+rVV10 with spin–orbit coupling": ["1.03 (×2): filled", "1.26 (×2): filled"]}, "charge_correction_eV": 0.76, "nearest_atoms": ["Sb 0.00 0.00 3.87", "S 0.00 0.00 1.53", "S -1.60 -2.78 1.51", "S 1.60 -2.78 1.51", "S 3.21 0.01 1.51", "S 1.61 2.78 1.51", "S -3.21 0.01 1.51", "S -1.61 2.78 1.51"]}], "lowest_neutral_shapes_of_the_search": [{"method": "r²SCAN+rVV10, roughly, in the small cell", "above_the_lowest_eV": 0.0, "net_spin_μB": 1, "structure": "One Sb lies 2.38 Å beyond the sheet's outer plane of atoms, in line with a site of S along the normal, with 1 S at 2.39 Å."}, {"method": "r²SCAN+rVV10, roughly, in the small cell", "above_the_lowest_eV": 0.04, "net_spin_μB": 3, "structure": "One Sb lies 2.91 Å beyond the sheet's outer plane of atoms, in a hollow, with 3 S at 3.45 (×2) and 3.47 Å. No covalent bond's length joins the Sb to the sheet."}, {"method": "r²SCAN+rVV10, roughly, in the small cell", "above_the_lowest_eV": 0.41, "net_spin_μB": 1, "structure": "One Sb lies 2.54 Å beyond the sheet's outer plane of atoms, in a hollow, with 3 S at 3.10, 3.12 and 3.17 Å."}], "run_times": ["r²SCAN+rVV10 single point in our DFT code (48 atoms): 21 s on 4 vCPUs (Intel Xeon).", "r²SCAN+rVV10 rough relaxations of the search, up to eight in turn, in our DFT code, 17 runs (49 atoms): 59 to 8,293 s each on 4 vCPUs (AMD EPYC 9755).", "relaxations with a learned potential, and not DFT (49 atoms): 2 s on one shared H100.", "r²SCAN+rVV10 single point in our DFT code, 5 runs (108 to 109 atoms): 36 to 200 s each on 16 vCPUs (AMD EPYC 9755, Intel Xeon, Intel Xeon 6975P-C).", "r²SCAN+rVV10 relaxation in our DFT code, 9 runs (109 atoms): 83 to 735 s each on 16 vCPUs (AMD EPYC 9755, Intel Xeon 6975P-C, Intel Xeon Platinum 8488C).", "HSE06 single point in our DFT code (108 atoms): 9 s on one H200.", "HSE06 relaxation in our DFT code, 7 runs (109 atoms): 15 to 31 s each on one H100.", "HSE06 search for a lower electronic state in our DFT code, 3 runs (109 atoms): 25 to 108 s each on one H100.", "r²SCAN+rVV10 search for a lower electronic state in our DFT code, 4 runs (109 atoms): 275 to 2,776 s each on 16 vCPUs (AMD EPYC 9755, Intel Xeon 6975P-C).", "screened hybrid single point in our DFT code (108 atoms): 485 s on 16 vCPUs (AMD EPYC).", "screened hybrid single point with a search for a lower electronic state in our DFT code, 3 runs (109 atoms): 63 to 180 s each on one H100.", "rev-vdW-DF2 single point in our DFT code (108 atoms): 69 s on 16 vCPUs (Intel Xeon).", "rev-vdW-DF2 relaxation with a search for a lower electronic state in our DFT code, 3 runs (109 atoms): 85 to 367 s each on 16 vCPUs (AMD EPYC 9755).", "r²SCAN+rVV10 spin–orbit single point in our DFT code (108 atoms): 188 s on 32 vCPUs (Intel Xeon).", "r²SCAN+rVV10 spin–orbit single point with a search for a lower electronic state in our DFT code, 3 runs (109 atoms): 16 to 55 s each on one H100."]}